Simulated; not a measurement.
{"formula": "ScTi2Ga4", "space_group": "I4/mmm", "property": "a calculation that gave no result", "of": {"calculation": "a search for hops in a learned potential", "settings": {"ion": "Ga", "by": "interstitial"}}, "method": {"name": "a search for hops in a learned potential, for the crystal as relaxed in r²SCAN", "program": "UPET 0.3.1, and the DFT code"}, "notes": ["The remaining notes are on the crystal's structure and ground state.", "r²SCAN can give a metal moments that are too large, or that the real one lacks, and can choose the wrong order."], "structure": {"cell": {"a": 6.546, "c": 5.494}, "sites": [["Sc", "2a", 0, 0, 0], ["Ti", "4d", 0, 0.5, 0.25], ["Ga", "8h", 0.3017, 0.3017, 0]], "relaxed_in": "r²SCAN", "starting_structure": "a calculated one from the Materials Project"}, "ground_state": {"method": "r²SCAN", "program": "dft", "energy_above_hull_meV_per_atom": 0, "magnetic_order": "antiferromagnetic"}, "notes_on_the_results": {"notes": ["No barrier is given for interstitial Ga, since the search in the learned potential failed to reach the saddle of a hop that may decide the barrier. So DFT had no sound path to calculate. The search ran in the learned potential PET-OMat, in a supercell of 56 atoms that repeats every 10.8 Å, with the crystal's lattice held. The interstitial and its saddles were then relaxed again in a cell of 224 atoms (17.1 Å), whose energies are given. The interstitial is at (0.50, 0.50, 0.21), with 1 Sc at 2.49 Å and 4 Ga at 2.55 Å. Energies are counted from the interstitial's lowest form. The lowest hop is one in which 2 atoms move together, by 3.22 and 2.17 Å, with its saddle at 0.81 eV. Of 7 candidate hops, 3 were followed to a saddle, and 2 of those proved to be several hops in a row. As the potential relaxes them, without DFT, the hops that it followed to a saddle cross the crystal in all three directions at 0.81 eV, which is at best an upper limit. That figure doesn't count as a value. Halfway along, and roughly relaxed by the potential in the smaller cell, one hop whose saddle wasn't reached lies at 0.67 eV. The search broke down there, so that is no result. Every barrier, place, length and energy here, but the perfect crystal's, comes from structures that the learned potential relaxed and DFT didn't. Fixed settings of the search for hops, unless a run says otherwise: BFGS relaxes the defect's forms to 0.015 eV/Å or for 150 steps, whichever comes first. Each hop is first relaxed halfway along, in up to 5 of the roomiest ways past the atoms in between. Only hops that may bear on a barrier, and a few more, get a band, by one of those ways. Another way gets one only if its middle lies below that band's top, so a lower way can be missed. A band starts with 5 to 9 images between its ends, and has springs of 1 eV/Å² and the improved tangent. FIRE moves it to 0.3 eV/Å or for 25 steps, and then, with its top image climbing and looser limits for the others, to 0.04 eV/Å or for 80 steps. A band that passes a resting place is split there. A top image that hasn't settled is then moved on its own, by BFGS. A hop is given up if its ends relax to other places, if over 0.12 eV/Å is left on its top image, or if an atom jumps over 2.2 Å between images. In a larger cell BFGS relaxes each form and saddle to 0.01 eV/Å or for 110 steps, with a saddle kept from moving along its unstable mode, or along its band if none is found. It counts as lost there if its fastest atom's distance to one of its 4 nearest neighbours changes by over 0.3 Å. Any band still running 120 minutes into the search is stopped, and so is any relaxation at 180 minutes. Fixed settings of the denser bands in PET-OMat: up to 12 hops that still have no saddle, and may decide the easiest path or the barrier that was asked for, get such bands from two starts, and keep the lower. Those have 7 to 35 images between their ends, whatever number the run has set, and springs of 5 eV/Å². FIRE moves them whole for up to 250 steps, and only then do their top images climb, by BFGS. They are given up 220 minutes into the search, and in this potential the search's other two limits on time are 180 minutes longer than usual. Within one search, any second potential only recalculates the energies, with no atom moved, and its figures aren't given here."]}, "run_times": {"this_calculation": ["The learned potential PET-OMat, relaxations and nudged elastic bands for an interstitial's hops, then single points of the smaller cell in MACE-MPA-0 (57 atoms, at least 3 paths, minima and saddles relaxed again with 225 atoms): 6.2 min on 16 vCPUs (AMD EPYC)."]}}